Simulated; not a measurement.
{"formula": "ScMg3Cu4", "space_group": "P4/mmm", "property": "electric field gradients and quadrupole couplings", "method": {"name": "r²SCAN", "program": "dft", "known_error": "In our tests on 74 crystals, 83 quadrupole couplings of various elements lay typically 10% from the measured ones, and within 25% four times in five, though small ones can be far off."}, "notes": ["The gradients are for atoms at rest. Vzz is the tensor's principal value of largest size. A coupling is the size of eQVzz/h, for the isotope's tabulated quadrupole moment Q (Stone, IAEA, INDC(NDS)-0833, 2021). A site's number counts its element's sites in the structure's order."], "caution": "Some of these results are doubtful; see the notes after them.", "values": {"sites": {"Sc": {"Vzz_1e21_V_per_m2": -0.69, "asymmetry": 0.0, "isotope": "45Sc", "quadrupole_coupling_size_MHz": 3.68, "highest_NQR_line_MHz": 0.789}, "Mg1": {"Vzz_1e21_V_per_m2": -0.77, "asymmetry": 0.0, "isotope": "25Mg", "quadrupole_coupling_size_MHz": 3.68, "highest_NQR_line_MHz": 1.1}, "Mg2": {"Vzz_1e21_V_per_m2": 0.57, "asymmetry": 0.0, "isotope": "25Mg", "quadrupole_coupling_size_MHz": 2.72, "highest_NQR_line_MHz": 0.817}, "Mg3": {"Vzz_1e21_V_per_m2": 0.34, "asymmetry": 0.0, "isotope": "25Mg", "quadrupole_coupling_size_MHz": 1.64, "highest_NQR_line_MHz": 0.493}, "Cu": {"Vzz_1e21_V_per_m2": 0.53, "asymmetry": 0.01, "Vzz_axis": "at right angles to c", "isotope": "63Cu", "quadrupole_coupling_size_MHz": 2.81, "highest_NQR_line_MHz": 1.41}}}, "structure": {"cell": {"a": 4.447, "c": 6.355}, "sites": [["Sc", "1a", 0, 0, 0], ["Mg", "1b", 0, 0, 0.5], ["Mg", "1c", 0.5, 0.5, 0], ["Mg", "1d", 0.5, 0.5, 0.5], ["Cu", "4i", 0, 0.5, 0.2513]], "relaxed_in": "r²SCAN", "starting_structure": "a calculated one from the Alexandria database"}, "ground_state": {"method": "r²SCAN", "program": "dft", "energy_above_hull_meV_per_atom": 65, "magnetic_order": "none"}, "notes_on_the_results": {"notes": ["Among the atoms of Cu, Vzz lies along 2 different directions.", "By Löwdin's projections, Cu's d orbitals hold 9.81 electrons, and dxy + dx²−y² − (dxz + dyz)/2 − dz² is +0.02, with z along the axis of Vzz. These counts move charge from anions to cations, so they compare only between sites with like neighbours, and to about 0.03 electron. A positive imbalance makes Vzz more positive, but uneven p orbitals, which aren't counted, often outweigh it.", "At Sc, Mg1, Mg2 and Mg3, a coarser mesh of k-points may change the gradient by up to a quarter, or by 0.04 × 10²¹ V/m² where it is small."]}, "run_times": {"this_property": ["r²SCAN single point with electric field gradients (8 atoms, 2,916 k-points): 13 s on 16 vCPUs (AMD EPYC).", "r²SCAN single point with electric field gradients (8 atoms, 1,372 k-points): 21 s on 4 vCPUs (AMD EPYC).", "r²SCAN single point (8 atoms, 720 k-points): 20 s on 4 vCPUs (AMD EPYC).", "Together these used 6.2 vCPU-minutes."]}}